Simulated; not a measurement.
{"formula": "Y5PS5", "space_group": "C2/m", "property": "orbital make-up of the electronic states", "method": {"name": "r²SCAN, with Löwdin's projections of the states", "program": "our DFT code", "known_error": "In our tests on 61 crystals, our DFT code and VASP agreed within 0.05 eV on a centre and 1 point on a share nine times in ten, but another choice of orbitals often changes a share by 10 to 60% of itself, and typically moves a centre by 0.1 eV, or by 0.3 for an early metal's d and 0.7 for a metal's p."}, "notes": ["Our DFT code projects the states on free atoms' orbitals, made orthogonal by Löwdin's method, and our own script averages over energy, so counts and shares are approximate.", "A shell's centre is the mean energy of the middle 80% of its filled states, over all its element's atoms, and its marks are the means around their 10% and 90% points. Its count includes its share of the bonds, so a formally empty shell has one too.", "Energies are from the Fermi level, and states are counted down to −17 eV. A shell may have gaps between its marks, so its centre is a mean and needn't be a level. Weight in a distant band can pull a mark far out, and the centre too.", "Densities of states are of both spins, and are converged to about 5%, except beside narrow peaks and in dips. Those at the Fermi level are averaged over about 0.1 eV, so beside a steep edge they take in its tail.", "The rest of the states lies in shells that aren't named, such as most elements' outer s, or in no orbital, as between the atoms. Most metals' empty p shells aren't projected on, so their neighbours' counts and shares take in part of that weight.", "The d shell of Y is wide enough to take in part of the neighbours' states, so its weight in the filled states and at the Fermi level can be too high."], "values": {"filled_shells": {"Y 4d": {"electrons_per_atom": 2.0, "centre_eV": null, "lower_mark_eV": null, "upper_mark_eV": -0.5}, "P 3p": {"electrons_per_atom": 4.0, "centre_eV": -3.48, "lower_mark_eV": -5.0, "upper_mark_eV": -2.8}, "S 3p": {"electrons_per_atom": 4.7, "centre_eV": -4.5, "lower_mark_eV": -5.7, "upper_mark_eV": -3.2}}, "states_at_the_fermi_level_per_eV_per_atom": 0.27, "mean_states_per_eV_per_atom_in_ranges_from_the_fermi_level": {"−1.5 to 0 eV": 0.12, "−0.3 to 0 eV": 0.24, "0 to 0.3 eV": 0.29, "0 to 1.5 eV": 0.39}, "shares_at_the_fermi_level_percent": {"Y 4d": 84, "S 3p": 8, "P 3p": 2, "the rest": 6}, "states_at_the_fermi_level_per_eV_per_atom_of_its_element": {"Y 4d": 0.49, "P 3p": 0.06, "S 3p": 0.048}}, "structure": {"cell": {"a": 12.453, "b": 5.532, "c": 7.852, "beta": 108.38}, "sites": [["Y", "2a", 0, 0, 0], ["Y", "4i", 0.3365, 0, 0.6657], ["Y", "4i", 0.341, 0, 0.174], ["P", "2b", 0, 0.5, 0], ["S", "2d", 0, 0.5, 0.5], ["S", "4i", 0.1706, 0, 0.3321], ["S", "4i", 0.1717, 0, 0.8404]], "relaxed_in": "r²SCAN", "starting_structure": "a calculated one from the Alexandria database"}, "ground_state": {"method": "r²SCAN", "program": "our DFT code", "energy_above_hull_meV_per_atom": 0, "magnetic_order": "none"}, "notes_on_the_results": {"notes": ["Part of Y 4d lies far down, among the s bands, which pull its lower mark down to −11.6 eV, and can pull its centre too, which comes out at −4.45 eV, so neither is given as a value.", "Within 1.5 eV of the Fermi level the density of states, per eV and atom and averaged over about 0.1 eV, is highest (0.68) at the upper end of that range. Unaveraged, it is under 0.002, as in a gap or a very light band, from about −2.39 to −1.19 eV."]}, "run_times": {"this_property": ["Our DFT code, r²SCAN single point with density of states (11 atoms, 245 k-points, 1,521-point k-mesh for the density of states): 44 s on 16 vCPUs (AMD EPYC)."]}}